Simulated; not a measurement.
{"series": "Wet etching of Si(OH)₃–SiH₂OH, with 3 further water molecules", "what_changes": "the etchant", "about": "These values are gathered from the members' own records, and the series may have further members that aren't given here. A pair of members is compared in the methods that have both. The methods disagree on it if two put it in opposite orders, each by more than any stated margin, and it's otherwise too close to tell if one is within that margin. Signs are counted likewise. A percentage is null where the mean size is within the margin. Agreement between methods doesn't show that they're right.", "quantities": [{"quantity": "the free-energy barrier at 25 °C, in kJ/mol, as the largest rise from the separate reactants, their complex or an intermediate", "methods_and_checks": ["Each cluster is a free molecule, whose name gives the bond that breaks after a dash, or as atoms 1 and 2 of its SMILES, and one step's rate isn't a film's etch rate. The functionals' values are def2-TZVPD single points by PySCF 2.15.1, in SMD water unless another continuum is named, on B3LYP-D4's structures, which a learned potential proposed, and with B3LYP-D4's vibrations. Any CCSD(T) is Psi4 1.11's DLPNO, with MP2's correction to the basis limit and ωB97M-V's solvation. The separate reactants are the cluster alone, and the etchant with its waters, each at 1 mol/L but for water, which is pure. Every method's barrier is along the path whose top is the lowest found by ωB97M-V, though it may start from a minimum beside that path, and every method's highest free energy is on that same path, which needn't be the lowest by the other methods. These calculations missed their check against measurements. ωB97M-V's barriers are 13 kJ/mol (17%) off on average for molecules in water, and order 49 of 53 clearly different pairs rightly, but its differences are about as far off as the measured ones are large. Against films' etch rates it's 27 kJ/mol (30%) off for Si, Ge and their compounds, and 44 (54%) too low for metals' oxides. It orders only 24 of 35 clear pairs of films rightly, and wrongly makes nitride faster than silica in dilute HF, and Ge slower than Si in H₂O₂.", {"for": ["OH⁻"], "about": "Water's own path also runs in such a bath, so a barrier above water's doesn't mean that this etchant slows the step."}, {"for": ["H₂O₂, as an oxidant", "peracetic acid, as an oxidant"], "about": "In our oxidations by peroxides, ωB97M-V is on average 14 kJ/mol (about 12% of the barrier) above CCSD(T) at 100 highest saddles whose O–O is over 1.7 Å, by up to 49, but on average level with it at 292 shorter ones. So a barrier with a long O–O is probably too high, and its choice between two mechanisms with unlike O–O lengths is unreliable."}, {"for": ["H₂O₂, as an oxidant", "peracetic acid, as an oxidant"], "about": "The products' complex is the lowest oxidised form that was found, which may lie further steps beyond the last saddle."}], "members": [{"member": "water", "note": "Associative.", "ωB97M-V": 106.6, "PBE0-D3(BJ)": 106.8, "r²SCAN-D4": 103.4, "LC-ωPBE-D3(BJ)": 121.9, "CCSD(T)": 122.1, "ωB97M-V in C-PCM": 110.4}, {"member": "OH⁻", "note": "Associative.", "ωB97M-V": 45.2, "PBE0-D3(BJ)": 53.1, "r²SCAN-D4": 55.3, "LC-ωPBE-D3(BJ)": 54.5, "CCSD(T)": 49.7, "ωB97M-V in C-PCM": 42.5}, {"member": "HF", "note": "Associative.", "ωB97M-V": 78.8, "PBE0-D3(BJ)": 80.8, "r²SCAN-D4": 75.8, "LC-ωPBE-D3(BJ)": 98.5, "CCSD(T)": 91.6, "ωB97M-V in C-PCM": 84.9}, {"member": "F⁻", "note": "Associative.", "ωB97M-V": 55.2, "PBE0-D3(BJ)": 61.7, "r²SCAN-D4": 60.1, "LC-ωPBE-D3(BJ)": 81.5, "CCSD(T)": 62.9, "ωB97M-V in C-PCM": 44.9}, {"member": "HF₂⁻", "note": "Associative.", "ωB97M-V": 70.7, "PBE0-D3(BJ)": 72.1, "r²SCAN-D4": 68.6, "LC-ωPBE-D3(BJ)": 95.6, "CCSD(T)": 83.0, "ωB97M-V in C-PCM": 60.8}, {"member": "H₂O₂, as an oxidant", "note": "Oxidation in several steps.", "ωB97M-V": 96.5, "CCSD(T)": 90.0, "ωB97M-V in C-PCM": 95.9}, {"member": "peracetic acid, as an oxidant", "note": "Oxidation in several steps. Its record lists a doubt.", "ωB97M-V": 84.9, "PBE0-D3(BJ)": 73.6, "r²SCAN-D4": 68.7, "LC-ωPBE-D3(BJ)": 84.5, "ωB97M-V in C-PCM": 98.2}]}, {"quantity": "the path's highest free energy above the separate reactants at 25 °C, in kJ/mol", "methods_and_checks": ["Each cluster is a free molecule, whose name gives the bond that breaks after a dash, or as atoms 1 and 2 of its SMILES, and one step's rate isn't a film's etch rate. The functionals' values are def2-TZVPD single points by PySCF 2.15.1, in SMD water unless another continuum is named, on B3LYP-D4's structures, which a learned potential proposed, and with B3LYP-D4's vibrations. Any CCSD(T) is Psi4 1.11's DLPNO, with MP2's correction to the basis limit and ωB97M-V's solvation. The separate reactants are the cluster alone, and the etchant with its waters, each at 1 mol/L but for water, which is pure. Every method's barrier is along the path whose top is the lowest found by ωB97M-V, though it may start from a minimum beside that path, and every method's highest free energy is on that same path, which needn't be the lowest by the other methods. These calculations missed their check against measurements. ωB97M-V's barriers are 13 kJ/mol (17%) off on average for molecules in water, and order 49 of 53 clearly different pairs rightly, but its differences are about as far off as the measured ones are large. Against films' etch rates it's 27 kJ/mol (30%) off for Si, Ge and their compounds, and 44 (54%) too low for metals' oxides. It orders only 24 of 35 clear pairs of films rightly, and wrongly makes nitride faster than silica in dilute HF, and Ge slower than Si in H₂O₂.", {"for": ["OH⁻"], "about": "Water's own path also runs in such a bath, so a barrier above water's doesn't mean that this etchant slows the step."}, {"for": ["H₂O₂, as an oxidant", "peracetic acid, as an oxidant"], "about": "In our oxidations by peroxides, ωB97M-V is on average 14 kJ/mol (about 12% of the barrier) above CCSD(T) at 100 highest saddles whose O–O is over 1.7 Å, by up to 49, but on average level with it at 292 shorter ones. So a barrier with a long O–O is probably too high, and its choice between two mechanisms with unlike O–O lengths is unreliable."}, {"for": ["H₂O₂, as an oxidant", "peracetic acid, as an oxidant"], "about": "The products' complex is the lowest oxidised form that was found, which may lie further steps beyond the last saddle."}], "members": [{"member": "water", "ωB97M-V": 106.6, "PBE0-D3(BJ)": 103.8, "r²SCAN-D4": 98.9, "LC-ωPBE-D3(BJ)": 121.9, "CCSD(T)": 122.1, "ωB97M-V in C-PCM": 110.4}, {"member": "OH⁻", "ωB97M-V": 28.5, "PBE0-D3(BJ)": 32.1, "r²SCAN-D4": 28.8, "LC-ωPBE-D3(BJ)": 44.2, "CCSD(T)": 33.9, "ωB97M-V in C-PCM": 20.9}, {"member": "HF", "ωB97M-V": 78.8, "PBE0-D3(BJ)": 80.8, "r²SCAN-D4": 75.8, "LC-ωPBE-D3(BJ)": 98.5, "CCSD(T)": 91.6, "ωB97M-V in C-PCM": 84.9}, {"member": "F⁻", "ωB97M-V": 55.2, "PBE0-D3(BJ)": 61.7, "r²SCAN-D4": 56.2, "LC-ωPBE-D3(BJ)": 81.5, "CCSD(T)": 62.9, "ωB97M-V in C-PCM": 44.9}, {"member": "HF₂⁻", "ωB97M-V": 70.7, "PBE0-D3(BJ)": 72.1, "r²SCAN-D4": 64.4, "LC-ωPBE-D3(BJ)": 95.6, "CCSD(T)": 83.0, "ωB97M-V in C-PCM": 60.8}, {"member": "H₂O₂, as an oxidant", "ωB97M-V": 96.5, "CCSD(T)": 90.0, "ωB97M-V in C-PCM": 95.9}, {"member": "peracetic acid, as an oxidant", "ωB97M-V": 84.9, "PBE0-D3(BJ)": 73.6, "r²SCAN-D4": 68.7, "LC-ωPBE-D3(BJ)": 84.5, "ωB97M-V in C-PCM": 98.2}]}, {"quantity": "the free energy of the whole reaction with the neutral reagent, between separate molecules with no explicit water at 25 °C, in kJ/mol", "methods_and_checks": ["Each cluster is a free molecule, whose name gives the bond that breaks after a dash, or as atoms 1 and 2 of its SMILES, and one step's rate isn't a film's etch rate. The functionals' values are def2-TZVPD single points by PySCF 2.15.1, in SMD water unless another continuum is named, on B3LYP-D4's structures, which a learned potential proposed, and with B3LYP-D4's vibrations. Any CCSD(T) is Psi4 1.11's DLPNO, with MP2's correction to the basis limit and ωB97M-V's solvation. The separate reactants are the cluster alone, and the etchant with its waters, each at 1 mol/L but for water, which is pure.", "Against eight measured equilibria, ωB97M-V's net reactions are 28 kJ/mol (109%) too favourable for the four in which HF replaces a borate's OH, and 6 (47%) off on average for the rest.", {"for": ["HF"], "about": "Against the NBS tables (Wagman et al., J. Phys. Chem. Ref. Data 11, Suppl. 2, 1982), ωB97M-V in SMD hydrates a lone HF 14 kJ/mol (43%) too weakly, and a water 4 kJ/mol (16%) too strongly, which by itself makes the side with HF too high."}], "members": [{"member": "water", "ωB97M-V": -138.9, "PBE0-D3(BJ)": -119.5, "r²SCAN-D4": -134.3, "LC-ωPBE-D3(BJ)": -124.7, "CCSD(T)": -135.7, "ωB97M-V in C-PCM": -142.7}, {"member": "HF", "ωB97M-V": -173.0, "PBE0-D3(BJ)": -152.3, "r²SCAN-D4": -170.6, "LC-ωPBE-D3(BJ)": -157.8, "CCSD(T)": -170.8, "ωB97M-V in C-PCM": -174.5}, {"member": "H₂O₂, as an oxidant", "ωB97M-V": -582.5, "PBE0-D3(BJ)": -557.0, "r²SCAN-D4": -573.9, "LC-ωPBE-D3(BJ)": -570.2, "CCSD(T)": -593.4, "ωB97M-V in C-PCM": -584.8}, {"member": "peracetic acid, as an oxidant", "ωB97M-V": -585.9, "PBE0-D3(BJ)": -558.0, "r²SCAN-D4": -567.7, "LC-ωPBE-D3(BJ)": -574.6, "CCSD(T)": -594.0, "ωB97M-V in C-PCM": -586.2}], "agreement": {"margin": 4.0, "all methods": {"on_each_member's_sign": {"agree": 4, "disagree": 0}, "on_each_pair's_order": {"agree": 5, "disagree": 1}}, "PBE0-D3(BJ) against ωB97M-V": {"on_each_member's_sign": {"agree": 4, "disagree": 0}, "on_each_pair's_order": {"agree": 5, "disagree": 0, "too_close_to_tell": 1}, "mean_difference": 23.4, "mean_absolute_difference_as_percent_of_the_mean_size": 6.3, "mean_absolute_difference_in_changes_between_members_as_percent_of_their_mean_size": 1.7}, "r²SCAN-D4 against ωB97M-V": {"on_each_member's_sign": {"agree": 4, "disagree": 0}, "on_each_pair's_order": {"agree": 5, "disagree": 0, "too_close_to_tell": 1}, "mean_difference": 8.45, "mean_absolute_difference_as_percent_of_the_mean_size": 2.3, "mean_absolute_difference_in_changes_between_members_as_percent_of_their_mean_size": 2.9}, "LC-ωPBE-D3(BJ) against ωB97M-V": {"on_each_member's_sign": {"agree": 4, "disagree": 0}, "on_each_pair's_order": {"agree": 5, "disagree": 0, "too_close_to_tell": 1}, "mean_difference": 13.2, "mean_absolute_difference_as_percent_of_the_mean_size": 3.6, "mean_absolute_difference_in_changes_between_members_as_percent_of_their_mean_size": 0.8}, "CCSD(T) against ωB97M-V": {"on_each_member's_sign": {"agree": 4, "disagree": 0}, "on_each_pair's_order": {"agree": 5, "disagree": 0, "too_close_to_tell": 1}, "mean_difference": -3.4, "mean_absolute_difference_as_percent_of_the_mean_size": 1.6, "mean_absolute_difference_in_changes_between_members_as_percent_of_their_mean_size": 3.0}, "ωB97M-V in C-PCM against ωB97M-V": {"on_each_member's_sign": {"agree": 4, "disagree": 0}, "on_each_pair's_order": {"agree": 5, "disagree": 0, "too_close_to_tell": 1}, "mean_difference": -1.98, "mean_absolute_difference_as_percent_of_the_mean_size": 0.5, "mean_absolute_difference_in_changes_between_members_as_percent_of_their_mean_size": 0.6}}}]}